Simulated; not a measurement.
{"formula": "Ni7ZnAs2", "space_group": "I4/mmm", "property": "a calculation that gave no result", "of": {"calculation": "a search for hops in a learned potential", "settings": {"ion": "Ni", "by": "vacancy"}}, "method": {"name": "a search for hops in a learned potential, for the crystal as relaxed in r²SCAN", "program": "UPET 0.3.1, and the DFT code"}, "structure": {"cell": {"a": 3.654, "c": 18.413}, "sites": [["Ni", "2a", 0, 0, 0], ["Ni", "4d", 0, 0.5, 0.25], ["Ni", "8g", 0, 0.5, 0.0925], ["Zn", "2b", 0, 0, 0.5], ["As", "4e", 0, 0, 0.1694]], "relaxed_in": "r²SCAN", "starting_structure": "a calculated one from the Alexandria database"}, "ground_state": {"method": "r²SCAN", "program": "dft", "energy_above_hull_meV_per_atom": 29, "magnetic_order": "none"}, "notes_on_the_results": {"notes": ["No barrier is given for Ni by vacancies in all three directions, since the lowest path that was found between Ni's own sites needs a hop of 2.90 Å, while As's lie 2.31 Å from them, so that a cycle of jumps through those, which isn't tried, may be lower. So DFT had no sound path to calculate. The search ran in the learned potential PET-MAD, in a supercell of 90 atoms that repeats every 11.0 Å, with the crystal's lattice held. The vacancy and its saddles were then relaxed again in a cell of 180 atoms (12.0 Å), whose energies are given. The vacancy can rest in several forms. The lowest turned up only along one of the paths, and is spread out, with 3 Ni atoms off their sites in place of 4, whose sites span 3.65 Å. Another, which is 0.28 eV higher, is split, with one Ni between two empty sites, Ni2 and Ni2, that lie 2.58 Å apart (that Ni has 4 As at 2.29 to 2.53 Å and 6 Ni at 2.42 to 2.75 Å). Another, which is 0.31 eV higher, is at Ni2. Another, which is 0.56 eV higher, is split, with one Ni between two empty sites, Ni2 and Ni2, that lie 3.65 Å apart (that Ni has 6 Ni at 2.36 to 2.51 Å and 5 As at 2.51 to 2.64 Å). Another, which is 0.93 eV higher, is at Ni3. Energies are counted from the vacancy's lowest form. The vacancy's lowest hops are one from the split form on Ni2/Ni2 to the split form on Ni2/Ni2, in which 2 atoms move, but not in step, by 2.58 and 2.58 Å, with its saddle at 0.78 eV; one from the split form on Ni2/Ni2 to the split form on Ni2/Ni2, of 2.58 Å along ⟨110⟩, at 0.79 eV; one from the split form on Ni2/Ni2 to the split form on Ni2/Ni2, in which the vacancy only turns in place, 2 atoms moving by 2.58 and 2.58 Å, at 0.79 eV; one from the split form on Ni2/Ni2 to Ni2, of 1.92 Å, at 0.91 eV; one from the split form on Ni2/Ni2 to the split form on Ni2/Ni2, in which 2 atoms move, but not in step, by 1.92 and 1.92 Å, at 0.97 eV. Of 40 candidate hops, 31 were followed to a saddle, and 16 of those proved to be several hops in a row. The search dropped 6 of the 40 beforehand, for lying over about 5 eV halfway or for sliding to another resting place. As the potential relaxes them, without DFT, the hops that it followed to a saddle cross the crystal in all three directions at 2.04 eV, which fails a check and may be far off. That figure doesn't count as a value. Every barrier, place, length and energy here, but the perfect crystal's, comes from structures that the learned potential relaxed and DFT didn't. In the supercell the potential has 0.88 eV for the saddle that limits its own easiest path, and on the same structures, with no atom moved, a second potential, PET-OMat, has 1.17 eV."]}, "run_times": {"this_calculation": ["The learned potential PET-MAD, relaxations and nudged elastic bands for a vacancy's hops, then single points of the smaller cell in PET-OMat (89 atoms, at least 31 paths, minima and saddles relaxed again with 179 atoms): 1.8 h on 16 vCPUs (AMD EPYC)."]}}